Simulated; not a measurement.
{"formula": "BaMnO3", "space_group": "R-3m", "property": "Bader charges", "method": {"name": "r²SCAN+U (U = 1.7 eV on Mn), with Bader's analysis of the density", "program": "our DFT code", "known_error": "In our tests on over 100 crystals, our DFT code's and VASP's mean charges of an element differed by 0.01 e in the median, and by about 0.3 e at most, in perchlorates, where our DFT code's match a calculation with all the electrons."}, "notes": ["Sites are numbered by element in the order of the structure's list, and are given only where an element's atoms differ by 0.05 e or more.", "A Bader charge is not an oxidation state: in a salt it's usually smaller, and in an alloy it also counts how the atoms share the space.", "Our own script averages the atoms' charges, and gives any maximum of the density on a bond between two like atoms of a non-metal or metalloid to those atoms.", "The remaining notes are on the crystal's structure and ground state.", "In our tests on oxides, the gap in r²SCAN with a U missed measured ones by 0.5 eV on average, and was about as often too wide as too narrow.", "r²SCAN+U can choose the wrong magnetic order, or give one to a crystal that really has none."], "structure": {"cell": {"a": 5.673, "c": 20.962}, "sites": [["Ba", "3a", 0, 0, 0], ["Ba", "6c", 0, 0, 0.2193], ["Mn", "3b", 0, 0, 0.5], ["Mn", "6c", 0, 0, 0.3813], ["O", "9e", 0.5, 0, 0], ["O", "18h", 0.1469, 0.8531, 0.5585]], "relaxed_in": "r²SCAN+U (U = 1.7 eV on Mn)", "starting_structure": "a calculated one from the Materials Project"}, "values": {"mean_charges_e": {"Ba": 1.62, "Mn": 1.95, "O": -1.19}, "charges_of_unlike_sites_e": {"O1": -1.25, "O2": -1.16}, "mean_basin_volumes_Å3": {"Ba": 21.6, "Mn": 6.6, "O": 12.2}}, "ground_state": {"method": "r²SCAN+U", "program": "our DFT code", "energy_above_hull_meV_per_atom": 0, "magnetic_order": "antiferromagnetic"}, "run_times": {"this_property": ["Our DFT code, r²SCAN+U single point with Bader charges (30 atoms, 98 k-points, spin-polarised): 34 s on 16 vCPUs (AMD EPYC)."]}}